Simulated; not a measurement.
{"step": "CH3CH2I* → C2H5* + I*", "covered_by": "I*, 5 in the cell, or 4.8 a nm²", "face": "Ir(111)", "about": "Part of a network of reactions for the thermal atomic layer deposition of Ir on itself. The slab was cut from the crystal at rev-vdW-DF2's lattice (a = 3.859 Å), and is 11.1 Å thick, with its lowest 67% of atoms held. In rev-vdW-DF2's tests of this slab with Cl, CO and an adatom, a finer k-mesh than the energies' moved an energy of adsorption by up to 0.02 eV (1.0%), a wider cell (where the site was the same) by 0.05 eV (2.3%), and more held layers by 0.06 eV (2.9%), where the percentages are of those energies' mean size.", "method": "Plane-wave PAW DFT in our DFT code. rev-vdW-DF2 made the structures and vibrations, from starts that learned potentials proposed, and r²SCAN+rVV10, optB88-vdW and RPBE are single points on those structures. optB88-vdW is close kin to rev-vdW-DF2, so their agreement shows little. RPBE has no dispersion, so it binds large fragments too weakly, to the slab and to each other. A star marks what is adsorbed. Energies are electronic, with no zero-point energy unless they say so. PET-MAD ran with D3 dispersion. The slab is Ir96, with its lowest 64 atoms held, in a cell of 1.03 nm² by 30 Å, with a dipole correction. Its k-mesh is 2×2 shifted for structures and 3×3 shifted for energies, which are extrapolated from a Gaussian smearing of 0.2 eV. Each energy had a search for lower electronic states. rev-vdW-DF2's also tested for a magnet, and the other methods have spin only where it found one. In a bond or a structure the slab's atoms are marked (s) and the layer's (l), and z is from the slab's highest atom under the layer alone. Atoms count as bonded within 1.22 times the sum of their covalent radii plus 0.1 Å, and hollows of different stacking aren't told apart. Wavenumbers are with the slab held still, so by the reduced mass the stretch of a bond to one of its atoms is too low, by up to about half where that atom is much the lighter. The layer is held still too, so the stretch of a heavy atom's bond to one of its light atoms can be several times too low. The layer's copies are spectators, and whatever the equation names is added to them. Every structure has that same count, which stay whole on the slab but are arranged anew, and its energy is taken against the layer alone, as its own search arranged it, which needn't be the lowest way. What is added can squeeze the spectators into the rest of a small cell, which can cost more than on a wide face at this coverage. Only a metal atom that is added, bare or in a complex, may bond to spectators, and not if one of its ligands is their like. Any other bond to one counts as another species, and so as another step. Whether such a layer would form, or last at a process's temperature, isn't tested here. Each reactant and product is at its lowest found, in a cell of its own with the whole layer.", "the_layer_alone_in_rev-vdW-DF2": {"copies_by_their_bonds": {"I to 3 Ir": 4, "I to 2 Ir": 1}}, "search": "The learned potential PET-MAD began 18 scans and 40 guesses with the bonds half made, tried tops in 112 further arrangements of the spectators, and refined the lowest. DFT tried 3 of its lowest paths, and a lower one may exist. Moves between sites, of the spectators too, are taken to be faster than the step.", "known_errors": ["Against 15 barriers of small molecules on Ru, Rh, Ir and NiAl, derived from measurements (three are those of functionals that match molecular beams, one of them RPBE), the mean absolute error was 0.41 eV (46% of the mean size) in rev-vdW-DF2, 0.50 (55%) in r²SCAN+rVV10, 0.35 (39%) in optB88-vdW and 0.16 (18%) in RPBE. On average rev-vdW-DF2 put the 7 from the gas 0.56 eV (77%) too low, the 5 splittings on the surface 0.29 eV (31%) too low and the 3 recombinations 0.28 eV (22%) too high. In rev-vdW-DF2, 29 differences between them of over 0.2 eV (0.87 on average) were 58% off, and 86% had the right sign. So rev-vdW-DF2 missed our pass mark (0.2 eV and 25%, with differences under 50% off and 85% right in sign). RPBE met it. Trends between faces are barely tested. No measured case had a halogen, a precursor or a large ligand, or was on Mo or a silicide.", "That check is of clean faces. Among spectators only two values were checked, water's binding among O on Ru and CO's barrier to burning among O on Rh (with 0.44 of a layer, against the measured 0.5), and the mean absolute error was 0.18 eV (20% of the mean size) in rev-vdW-DF2, 0.33 (37%) in r²SCAN+rVV10, 0.18 (21%) in optB88-vdW and 0.27 (30%) in RPBE. These are too few for a pass.", "A lower arrangement may exist. A fragment that is no step's reactant has seldom had such a start.", "Of 161 random states and tops on covered faces, a search twice as long from another seed found one lower by over 0.1 eV for 29 (18%), by 1.12 eV at most, and only a higher one for 25. It found one for 1 of the 2 that had none.", "In 14 random cases with no spin in the narrower cells, VASP's r²SCAN+rVV10 gave the saddles' heights over their two ends within 0.008 eV of this program's on average (1.0% of their mean size), and 0.04 eV at worst."], "outcome": "The top is a saddle that was converged on DFT's forces, with a negative curvature along its mode. DFT relaxations from its two sides gave the structures before and after it. Those could stop at 0.05 eV/Å, so either may be a shelf and no true minimum.", "top_above_the_reactants_eV": {"covered": {"rev-vdW-DF2": 0.32, "r²SCAN+rVV10": 0.34, "optB88-vdW": 0.36, "RPBE": 0.63, "range": "0.31 eV, 75% of their mean size (0.04 eV without RPBE)"}, "clean": {"rev-vdW-DF2": 0.21, "r²SCAN+rVV10": 0.22, "optB88-vdW": 0.23, "RPBE": 0.28}}, "top_above_the_free_molecule_eV": {"covered": {"rev-vdW-DF2": -0.27, "r²SCAN+rVV10": -0.42, "optB88-vdW": -0.32, "RPBE": 1.21, "range": "1.63 eV, 294% of their mean size (0.15 eV without RPBE)", "signs": "differ, but only by RPBE's"}, "clean": {"rev-vdW-DF2": -0.96, "r²SCAN+rVV10": -1.19, "optB88-vdW": -0.9, "RPBE": 0.13}}, "top_above_the_products_eV": {"covered": {"rev-vdW-DF2": 0.96, "r²SCAN+rVV10": 1.08, "optB88-vdW": 0.97, "RPBE": 0.82, "range": "0.26 eV, 27% of their mean size (0.12 eV without RPBE)"}, "clean": {"rev-vdW-DF2": 1.49, "r²SCAN+rVV10": 1.67, "optB88-vdW": 1.49, "RPBE": 1.35}}, "reaction_energy_eV": {"covered": {"rev-vdW-DF2": -0.64, "r²SCAN+rVV10": -0.75, "optB88-vdW": -0.6, "RPBE": -0.19, "range": "0.56 eV, 103% of their mean size (0.15 eV without RPBE)", "signs": "agree"}, "clean": {"rev-vdW-DF2": -1.28, "r²SCAN+rVV10": -1.45, "optB88-vdW": -1.26, "RPBE": -1.07}}, "rise_of_the_top_from_the_clean_face_eV": {"rev-vdW-DF2": 0.69, "r²SCAN+rVV10": 0.77, "optB88-vdW": 0.58, "RPBE": 1.08, "range": "0.50 eV, 64% of their mean size (0.19 eV without RPBE)", "signs": "agree"}, "rates": {"about": "By transition-state theory, at kT/h over the highest in free energy of the top and the two sides, with no tunnelling, diffusion or count of equivalent paths. Where two fragments meet, a constant is per site, and is to be multiplied by both coverages. The adsorbate's atoms vibrate harmonically on a rigid slab, with imaginary modes and those under 50 cm⁻¹ raised to that, which understates the entropy of what is loosely bound. They leave out the layer's own vibrations and the entropy of its arrangements.", "°C": [200, 300, 400], "forward": {"rev-vdW-DF2_zero_point_change_to_the_top_eV": -0.15, "rev-vdW-DF2_prefactor_over_the_top_at_300_°C_per_s": "1.7e+12", "log10_rate_constant_per_s": {"rev-vdW-DF2": [10.4, 10.7, 11.0], "r²SCAN+rVV10": [10.2, 10.6, 10.9], "optB88-vdW": [9.9, 10.3, 10.7], "RPBE": [7.0, 8.0, 8.7], "range": [3.4, 2.7, 2.3], "range_without_RPBE": [0.5, 0.4, 0.3]}}, "backward": {"rev-vdW-DF2_zero_point_change_to_the_top_eV": -0.13, "rev-vdW-DF2_prefactor_over_the_top_at_300_°C_per_s": "8.2e+12", "log10_rate_constant_per_s": {"rev-vdW-DF2": [4.0, 5.6, 6.7], "r²SCAN+rVV10": [2.7, 4.5, 5.8], "optB88-vdW": [3.9, 5.5, 6.7], "RPBE": [5.5, 6.8, 7.8], "range": [2.8, 2.3, 2.0], "range_without_RPBE": [1.3, 1.1, 0.9]}}, "from_the_gas": {"about": "Of an ideal gas that is trapped at every collision, and then either leaves or takes this step, on 15 sites a nm². It assumes a free way to where the path begins, which may be a ready hole in the layer, so the real chance may be orders of magnitude lower.", "collisions_per_site_and_s_at_10_Pa": [6500.0, 5900.0, 5400.0], "log10_chance_per_collision_if_the_way_in_is_free": {"rev-vdW-DF2": [-0.8, -1.2, -1.6], "r²SCAN+rVV10": [0.0, -0.2, -0.5], "optB88-vdW": [-0.4, -0.8, -1.2], "RPBE": [-16.4, -14.2, -12.6], "range": [16.4, 14.0, 12.1], "range_without_RPBE": [0.8, 1.0, 1.1]}}}, "in_rev-vdW-DF2": {"apart": {"CH3CH2I*": "I to 1 Ir", "C2H5*": "C to 1 Ir", "I*": "I to 2 Ir"}, "along_the_path": {"before": {"eV_against_the_top_on_the_structures_mesh": -0.1, "parting_C5–I8_Å": 2.28, "bonded": "I to 3 Ir"}, "top": {"eV_against_the_top_on_the_structures_mesh": 0.0, "parting_C5–I8_Å": 2.7, "bonded": "H to 1 Ir; I to 3 Ir"}, "after": {"eV_against_the_top_on_the_structures_mesh": -0.54, "parting_C5–I8_Å": 3.7, "bonded": "H to 1 Ir; I to 3 Ir"}}, "at_the_top": {"bonds_to_the_slab_Å": {"H3–Ir(s)": [1.93], "I8–Ir(s)": [2.75, 2.77, 2.79]}, "own_bonds_Å": {"C1–H2": 1.1, "C1–H3": 1.23, "C1–H4": 1.1, "C1–C5": 1.43, "C5–H6": 1.09, "C5–H7": 1.09}, "bader_charge_e": 0.17, "bader_charges_e": {"C1": -0.02, "H2": 0.03, "H3": 0.03, "H4": 0.03, "C5": -0.1, "H6": 0.05, "H7": 0.03, "I8": 0.11}, "work_function_eV": {"the_layer_alone": 4.37, "with_it": 4.34}, "wavenumbers_cm-1": "121i 59 70 90 114 140 202 298 345 631 719 840 930 974 1127 1159 1267 1393 1439 1653 2978 3038 3051 3135", "to_the_nearest_spectators_Å": ["H4–I(l) 3.14", "H4–I(l) 3.31", "I8–I(l) 4.00"], "structure_Å": "C1 0.00 0.00 3.12; H2 -0.96 -0.51 3.26; H3 0.17 -0.16 1.91; H4 -0.09 1.09 3.13; C5 1.08 -0.52 3.89; H6 1.88 0.14 4.22; H7 0.96 -1.46 4.44; I8 2.83 -1.75 2.24; Ir(s) 0.09 -0.19 -0.01; Ir(s) 1.48 -2.55 -0.04; Ir(s) 2.83 -0.19 -0.02; Ir(s) 4.21 -2.58 -0.04; I(l) 1.29 3.75 2.21; I(l) -2.65 3.00 2.24; I(l) -0.64 -3.73 2.37"}}, "notes": ["Past the top further bonds part, to give C2H4* + H* + I*, so the path doesn't end at the equation's products.", "In RPBE the reactant lies above the free molecule at this structure, so barriers and rates from that state mean little there."], "doubts": ["The barrier to getting through the layer from the gas has no estimate here, and may be what limits this step."], "run_times": ["a search for a fragment's layers with the learned potential PET-MAD (106 atoms): 1,643 s on 16 vCPUs (AMD EPYC).", "anneals by molecular dynamics, and relaxations with a learned potential, and not DFT (101 atoms): 94 s on one shared H100.", "relaxations with a learned potential, and not DFT (101 atoms): 2 s on one shared H100.", "rev-vdW-DF2 relaxation of a slab in our DFT code, 4 runs (101 atoms): 98 to 160 s each on 16 vCPUs (AMD EPYC).", "rev-vdW-DF2 single point on a slab in our DFT code, with a search for lower electronic states, 4 runs (101 to 109 atoms): 171 to 537 s each on 16 vCPUs (AMD EPYC, Intel Xeon).", "a search for a fragment's poses with the learned potential PET-MAD (104 atoms): 431 s on 16 vCPUs (AMD EPYC).", "a search for a step's saddles with the learned potential PET-MAD, 2 runs (104 to 109 atoms): 2,295 to 3,834 s each on 16 vCPUs (AMD EPYC, Intel Xeon).", "a search for a fragment's poses among spectators with the learned potential PET-MAD (109 atoms): 412 s on 16 vCPUs (AMD EPYC).", "rev-vdW-DF2 search for a saddle and its ends in our DFT code, with the learned potential PET-MAD choosing the steps (109 atoms): 2,646 s on 16 vCPUs (AMD EPYC).", "r²SCAN+rVV10 single point on a slab in our DFT code, with a search for lower electronic states, 2 runs (101 to 109 atoms): 255 to 1,137 s each on 16 vCPUs (AMD EPYC, Intel Xeon).", "optB88-vdW single point on a slab in our DFT code, with a search for lower electronic states, 2 runs (101 to 109 atoms): 97 to 345 s each on 16 vCPUs (AMD EPYC, Intel Xeon).", "RPBE single point on a slab in our DFT code, with a search for lower electronic states, 2 runs (101 to 109 atoms): 80 to 270 s each on 16 vCPUs (AMD EPYC, Intel Xeon).", "rev-vdW-DF2 force constants of an adsorbate by finite differences in our DFT code, 2 runs (109 atoms): 605 to 885 s each on 16 vCPUs (AMD EPYC)."]}